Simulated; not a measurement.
{"formula": "Sr2Cu(OH)6", "space_group": "P2_1/c", "property": "electric field gradients and quadrupole couplings", "method": {"name": "r²SCAN+U (U = 3 eV on Cu)", "program": "dft", "known_error": "In our tests on 74 crystals, none a known magnet or with a U, 83 quadrupole couplings lay typically 10% from the measured ones, but small ones can be far off, and in four salts with nearly degenerate d orbitals Fe's Mössbauer splittings were mostly 1.6 to 3 times too large."}, "notes": ["The gradients are for atoms at rest. Vzz is the tensor's principal value of largest size. A coupling is the size of eQVzz/h, for the isotope's tabulated quadrupole moment Q (Stone, IAEA, INDC(NDS)-0833, 2021). A site's number counts its element's sites in the structure's order.", "The gradients are those of the magnetic state, whose order, uneven filling of the orbitals or slight distortion can give a site a gradient or an asymmetry that the structure's symmetry forbids. Where it makes a site's atoms differ, the largest is given. An NQR line leaves out the hyperfine field of that order, which would split it.", "Our tests had no ²H. Where water or a CH₃, NH₃ or NH₄ group turns, a measured coupling is an average, and can be far smaller.", "The remaining notes are on the crystal's structure and ground state.", "In our tests on ten oxides and oxychlorides of divalent Cu, the gap in r²SCAN with a U missed measured ones by 0.4 eV on average, and was from 1.0 too narrow to 0.4 too wide.", "r²SCAN+U can choose the wrong magnetic order, or give one to a crystal that really has none."], "caution": "The crystal's structure or ground state is in some doubt; see the notes after the results.", "values": {"sites": {"Sr": {"Vzz_1e21_V_per_m2": -3.48, "asymmetry": 0.73, "isotope": "87Sr", "quadrupole_coupling_size_MHz": 25.6, "highest_NQR_line_MHz": 4.08}, "Cu": {"Vzz_1e21_V_per_m2": -12.7, "asymmetry": 0.06, "Vzz_axis": "at 88° to its shortest bond (to O)", "isotope": "63Cu", "quadrupole_coupling_size_MHz": 67.4, "highest_NQR_line_MHz": 33.7}, "O1": {"Vzz_1e21_V_per_m2": 9.53, "asymmetry": 0.7, "isotope": "17O", "quadrupole_coupling_size_MHz": 5.9, "highest_NQR_line_MHz": 1.64}, "O2": {"Vzz_1e21_V_per_m2": 10.3, "asymmetry": 0.58, "isotope": "17O", "quadrupole_coupling_size_MHz": 6.37, "highest_NQR_line_MHz": 1.81}, "O3": {"Vzz_1e21_V_per_m2": 12.2, "asymmetry": 0.1, "isotope": "17O", "quadrupole_coupling_size_MHz": 7.53, "highest_NQR_line_MHz": 2.25}, "H1": {"Vzz_1e21_V_per_m2": 3.47, "asymmetry": 0.05, "isotope": "2H", "quadrupole_coupling_size_MHz": 0.24, "highest_NQR_line_MHz": 0.182}, "H2": {"Vzz_1e21_V_per_m2": 3.67, "asymmetry": 0.01, "isotope": "2H", "quadrupole_coupling_size_MHz": 0.254, "highest_NQR_line_MHz": 0.191}, "H3": {"Vzz_1e21_V_per_m2": 4.18, "asymmetry": 0.03, "isotope": "2H", "quadrupole_coupling_size_MHz": 0.289, "highest_NQR_line_MHz": 0.218}}}, "structure": {"cell": {"a": 5.742, "b": 6.197, "c": 9.682, "beta": 124.37}, "sites": [["Sr", "4e", 0.288, 0.076, 0.7483], ["Cu", "2a", 0, 0, 0], ["O", "4e", 0.1285, 0.0324, 0.2357], ["O", "4e", 0.2001, 0.7242, 0.0463], ["O", "4e", 0.4387, 0.2351, 0.064], ["H", "4e", 0.2724, 0.578, 0.8003], ["H", "4e", 0.288, 0.7257, -0.0155], ["H", "4e", 0.3149, 0.1663, 0.4742]], "relaxed_in": "r²SCAN+U (U = 3 eV on Cu)", "starting_structure": "a measured one from the Crystallography Open Database"}, "ground_state": {"method": "r²SCAN+U", "program": "dft", "energy_above_hull_meV_per_atom": 0, "magnetic_order": "antiferromagnetic", "kind_of_order_is_decided_in_this_method": false}, "notes_on_the_results": {"notes": ["Among the atoms of Cu, Vzz lies along 2 different directions.", "By Löwdin's projections, Cu's d orbitals hold 9.28 electrons, and dxy + dx²−y² − (dxz + dyz)/2 − dz² is −0.64, with z along the axis of Vzz. These counts move charge from anions to cations, so they compare only between sites with like neighbours, and to about 0.03 electron. A positive imbalance makes Vzz more positive, but uneven p orbitals, which aren't counted, often outweigh it.", "The remaining notes are on the crystal's structure and ground state.", "The magnetic order is undecided, since the lowest states are too close to rank with confidence.", "The gap depends on the order: in r²SCAN+U and on the same k-points, another state, with a net moment of 1.0 μB per formula unit, has a gap that is 0.14 eV narrower.", "The electrons with a U may settle in several states, and this is the lowest that a search found in this cell."]}, "run_times": {"this_property": ["r²SCAN+U single point with electric field gradients (30 atoms, 140 k-points, spin-polarised): 37 s on 16 vCPUs (AMD EPYC).", "r²SCAN+U single point (30 atoms, 140 k-points, spin-polarised): 60 s on 16 vCPUs (AMD EPYC).", "Together these used 26 vCPU-minutes."]}}